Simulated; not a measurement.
{"material": "amorphous Ta₀.₉Sr₀.₁O₂.₃₅ on GaN", "family": "amorphous insulators on GaN and silicon carbide", "design": {"channel": "GaN", "host": "Ta", "guest": "Sr", "share": 0.1, "nitrogen": 0}, "what": "one periodic stack of amorphous Ta₀.₉Sr₀.₁O₂.₃₅ and GaN(0001), with two interfaces", "formula": "Ga120Sr3Ta28H18N120O82", "method": "Quenched from the melt with the learned potential PET-MAD, and partly relaxed in r²SCAN with the channel's inner planes held. The barriers use this stack's line-up, HSE06 edges for the channel, and dielectric-dependent PBE0 edges for the vibrating glass. The channel is two mirrored halves, whose backs are capped with hydrogen and face each other across a gap.", "check_against_measurements": {"summary": "Barriers for holes were compared with 18 photoemission values from three groups, mostly of simple oxides on GaN. A change of insulator within one group's values was 0.63 eV off, against 1.03 eV for predicting no change, but among the metal oxides alone it was hardly better than predicting no change. Barriers for electrons failed the same check (1.6 eV off, no better than no change), and oxynitrides, the interface's own dipole and the other properties are unchecked.", "properties": {"barrier for holes": {"bar": "missed, with an error in a change of 0.63 eV, where 0.5 was allowed and predicting no change gives 1.03", "least_change_taken_as_resolved": "0.65 eV"}}, "failed": {"barrier for electrons": "an error in a change of 1.63 eV, against a bar of 0.50 and 1.60 for predicting no change"}}, "known_limit": "Against 12 measured cases on GaN and SiC, ten of this method's conduction edges were within about 0.8 eV, as often high as low. MgO's was about 3 eV too low, and that of an oxide of Al and Ti 1.5 eV too high. So a change in the barrier for electrons between insulators was no better than predicting none.", "caveats": ["By our own rule, a cell is partly crystallised if its cations' strongest Bragg peak is over half a perfect crystal's. Glassy ones have 0.15 to 0.4 of it, and some lie between.", "The hybrid's gaps of these glasses can miss those of real films by about 2 eV either way. Silica's is 9.9 eV against a measured 8.9 (Afanas'ev and Stesmans, 2000), and MgO's barriers on GaN are 2.3 eV for holes and 0.1 for electrons, against a measured 1.2 and 2.8 (Supardan and colleagues, 2019)."], "against_photoemission": "This very pair wasn't compared. In the check's Ta₂O₅ on GaN, the insulator's conduction edge over the channel's valence edge is 0.78 eV above one group's measured value, and the barrier for holes is 0.44 eV above one group's measured value. This design may miss by another amount.", "quench_ps": 13.8, "partly_crystallised": false, "strongest_bragg_peak_of_the_cations": 0.265, "barriers_ev": {"electrons": 1.893, "holes": 0.685}, "r2scan_gap_at_one_k_point_ev": 2.426, "largest_force_left_ev_angstrom": 0.142, "structure_from_learned_potential": {"lattice_angstrom": [[9.567, 5.524, 0.0], [-9.567, 5.524, 0.0], [0.0, 0.0, 47.542]], "sites_fractional": [["Ga", 0.9968, 0.5011, 0.5895], ["Ga", 0.1654, 0.8375, 0.5942], ["Ga", 0.9933, 0.9986, 0.5882], ["Ga", 0.1597, 0.3323, 0.589], ["Ga", 0.3327, 0.6669, 0.59], ["Ga", 0.3259, 0.1686, 0.5915], ["Ga", 0.4973, 0.4999, 0.5837], ["Ga", 0.6622, 0.8335, 0.5922], ["Ga", 0.4964, 0.0008, 0.5884], ["Ga", 0.6671, 0.3341, 0.5893], ["Ga", 0.8321, 0.6634, 0.5916], ["Ga", 0.8281, 0.1654, 0.589], ["N", 0.1661, 0.6705, 0.5782], ["N", 0.3291, 0.0038, 0.5777], ["N", 0.1611, 0.1664, 0.5758], ["N", 0.329, 0.4977, 0.5762], ["N", 0.4985, 0.8335, 0.5759], ["N", 0.496, 0.3315, 0.577], ["N", 0.6659, 0.6679, 0.5777], ["N", 0.8258, 0.9973, 0.5765], ["N", 0.6628, 0.1666, 0.576], ["N", 0.8318, 0.5013, 0.5755], ["N", 0.9972, 0.8318, 0.5778], ["N", 0.9951, 0.3336, 0.5757], ["Ga", 0.1666, 0.668, 0.5364], ["Ga", 0.3318, 1.0, 0.5363], ["Ga", 0.1663, 0.1667, 0.5353], ["Ga", 0.3313, 0.4998, 0.5347], ["Ga", 0.5005, 0.8334, 0.5355], ["Ga", 0.4993, 0.3312, 0.5351], ["Ga", 0.669, 0.6691, 0.5355], ["Ga", 0.832, 0.9995, 0.5355], ["Ga", 0.6664, 0.1665, 0.5352], ["Ga", 0.8336, 0.5006, 0.5353], ["Ga", 0.0004, 0.8326, 0.5363], ["Ga", 0.9991, 0.3335, 0.5352], ["N", 0.0, 0.5, 0.5221], ["N", 0.1667, 0.8333, 0.5221], ["N", 0.0, 0.0, 0.5221], ["N", 0.1667, 0.3333, 0.5221], ["N", 0.3333, 0.6667, 0.5221], ["N", 0.3333, 0.1667, 0.5221], ["N", 0.5, 0.5, 0.5221], ["N", 0.6667, 0.8333, 0.5221], ["N", 0.5, 0.0, 0.5221], ["N", 0.6667, 0.3333, 0.5221], ["N", 0.8333, 0.6667, 0.5221], ["N", 0.8333, 0.1667, 0.5221], ["Ga", 0.0, 0.5, 0.4809], ["Ga", 0.1667, 0.8333, 0.4809], ["Ga", 0.0, 0.0, 0.4809], ["Ga", 0.1667, 0.3333, 0.4809], ["Ga", 0.3333, 0.6667, 0.4809], ["Ga", 0.3333, 0.1667, 0.4809], ["Ga", 0.5, 0.5, 0.4809], ["Ga", 0.6667, 0.8333, 0.4809], ["Ga", 0.5, 0.0, 0.4809], ["Ga", 0.6667, 0.3333, 0.4809], ["Ga", 0.8333, 0.6667, 0.4809], ["Ga", 0.8333, 0.1667, 0.4809], ["N", 0.1667, 0.6667, 0.4674], ["N", 0.3333, 1.0, 0.4674], ["N", 0.1667, 0.1667, 0.4674], ["N", 0.3333, 0.5, 0.4674], ["N", 0.5, 0.8333, 0.4674], ["N", 0.5, 0.3333, 0.4674], ["N", 0.6667, 0.6667, 0.4674], ["N", 0.8333, 1.0, 0.4674], ["N", 0.6667, 0.1667, 0.4674], ["N", 0.8333, 0.5, 0.4674], ["N", 0.0, 0.8333, 0.4674], ["N", 1.0, 0.3333, 0.4674], ["Ga", 0.1667, 0.6667, 0.4263], ["Ga", 0.3333, 1.0, 0.4263], ["Ga", 0.1667, 0.1667, 0.4263], ["Ga", 0.3333, 0.5, 0.4263], ["Ga", 0.5, 0.8333, 0.4263], ["Ga", 0.5, 0.3333, 0.4263], ["Ga", 0.6667, 0.6667, 0.4263], ["Ga", 0.8333, 1.0, 0.4263], ["Ga", 0.6667, 0.1667, 0.4263], ["Ga", 0.8333, 0.5, 0.4263], ["Ga", 0.0, 0.8333, 0.4263], ["Ga", 1.0, 0.3333, 0.4263], ["N", 0.0, 0.5, 0.4128], ["N", 0.1667, 0.8333, 0.4128], ["N", 0.0, 0.0, 0.4128], ["N", 0.1667, 0.3333, 0.4128], ["N", 0.3333, 0.6667, 0.4128], ["N", 0.3333, 0.1667, 0.4128], ["N", 0.5, 0.5, 0.4128], ["N", 0.6667, 0.8333, 0.4128], ["N", 0.5, 0.0, 0.4128], ["N", 0.6667, 0.3333, 0.4128], ["N", 0.8333, 0.6667, 0.4128], ["N", 0.8333, 0.1667, 0.4128], ["Ga", 0.0, 0.5, 0.3716], ["Ga", 0.1667, 0.8333, 0.3716], ["Ga", 0.0, 0.0, 0.3716], ["Ga", 0.1667, 0.3333, 0.3716], ["Ga", 0.3333, 0.6667, 0.3716], ["Ga", 0.3333, 0.1667, 0.3716], ["Ga", 0.5, 0.5, 0.3716], ["Ga", 0.6667, 0.8333, 0.3716], ["Ga", 0.5, 0.0, 0.3716], ["Ga", 0.6667, 0.3333, 0.3716], ["Ga", 0.8333, 0.6667, 0.3716], ["Ga", 0.8333, 0.1667, 0.3716], ["N", 0.1667, 0.6667, 0.3582], ["N", 0.3333, 1.0, 0.3582], ["N", 0.1667, 0.1667, 0.3582], ["N", 0.3333, 0.5, 0.3582], ["N", 0.5, 0.8333, 0.3582], ["N", 0.5, 0.3333, 0.3582], ["N", 0.6667, 0.6667, 0.3582], ["N", 0.8333, 1.0, 0.3582], ["N", 0.6667, 0.1667, 0.3582], ["N", 0.8333, 0.5, 0.3582], ["N", 0.0, 0.8333, 0.3582], ["N", 1.0, 0.3333, 0.3582], ["H", 0.3333, 1.0, 0.3367], ["H", 0.1667, 0.1667, 0.3367], ["H", 0.3333, 0.5, 0.3367], ["H", 0.5, 0.8333, 0.3367], ["H", 0.6667, 0.6667, 0.3367], ["H", 0.6667, 0.1667, 0.3367], ["H", 0.8333, 0.5, 0.3367], ["H", 0.0, 0.8333, 0.3367], ["H", 1.0, 0.3333, 0.3367], ["Ga", 0.998, 0.5015, 0.9996], ["Ga", 0.1671, 0.8371, 0.9964], ["Ga", 0.9966, 0.0021, 0.0008], ["Ga", 0.1662, 0.3342, 0.0014], ["Ga", 0.3292, 0.663, 0.9985], ["Ga", 0.3269, 0.1653, 0.0009], ["Ga", 0.5003, 0.5004, 0.0015], ["Ga", 0.6674, 0.8369, 0.0009], ["Ga", 0.4959, 0.0018, 0.001], ["Ga", 0.6618, 0.3294, 0.0021], ["Ga", 0.8304, 0.6691, 0.0008], ["Ga", 0.8321, 0.1668, 0.0009], ["N", 0.1653, 0.6692, 0.0116], ["N", 0.3274, 0.9991, 0.0141], ["N", 0.1632, 0.1671, 0.0147], ["N", 0.3334, 0.5016, 0.0141], ["N", 0.4949, 0.8318, 0.0122], ["N", 0.4955, 0.3311, 0.0137], ["N", 0.6649, 0.6683, 0.014], ["N", 0.8325, 0.0016, 0.0152], ["N", 0.6647, 0.1652, 0.0143], ["N", 0.8311, 0.5004, 0.0137], ["N", 0.0003, 0.8346, 0.0121], ["N", 0.9996, 0.337, 0.0131], ["Ga", 0.1669, 0.6678, 0.0536], ["Ga", 0.3318, 0.9993, 0.0546], ["Ga", 0.1662, 0.1666, 0.0551], ["Ga", 0.3333, 0.5006, 0.0548], ["Ga", 0.499, 0.8328, 0.054], ["Ga", 0.499, 0.3327, 0.0549], ["Ga", 0.6668, 0.6672, 0.0549], ["Ga", 0.8337, 0.0003, 0.0552], ["Ga", 0.6666, 0.1661, 0.055], ["Ga", 0.8337, 0.5003, 0.0547], ["Ga", 0.0012, 0.8339, 0.0539], ["Ga", 1.0, 0.334, 0.0545], ["N", 0.0, 0.5, 0.0681], ["N", 0.1667, 0.8333, 0.0681], ["N", 0.0, 0.0, 0.0681], ["N", 0.1667, 0.3333, 0.0681], ["N", 0.3333, 0.6667, 0.0681], ["N", 0.3333, 0.1667, 0.0681], ["N", 0.5, 0.5, 0.0681], ["N", 0.6667, 0.8333, 0.0681], ["N", 0.5, 0.0, 0.0681], ["N", 0.6667, 0.3333, 0.0681], ["N", 0.8333, 0.6667, 0.0681], ["N", 0.8333, 0.1667, 0.0681], ["Ga", 0.0, 0.5, 0.1093], ["Ga", 0.1667, 0.8333, 0.1093], ["Ga", 0.0, 0.0, 0.1093], ["Ga", 0.1667, 0.3333, 0.1093], ["Ga", 0.3333, 0.6667, 0.1093], ["Ga", 0.3333, 0.1667, 0.1093], ["Ga", 0.5, 0.5, 0.1093], ["Ga", 0.6667, 0.8333, 0.1093], ["Ga", 0.5, 0.0, 0.1093], ["Ga", 0.6667, 0.3333, 0.1093], ["Ga", 0.8333, 0.6667, 0.1093], ["Ga", 0.8333, 0.1667, 0.1093], ["N", 0.1667, 0.6667, 0.1227], ["N", 0.3333, 1.0, 0.1227], ["N", 0.1667, 0.1667, 0.1227], ["N", 0.3333, 0.5, 0.1227], ["N", 0.5, 0.8333, 0.1227], ["N", 0.5, 0.3333, 0.1227], ["N", 0.6667, 0.6667, 0.1227], ["N", 0.8333, 1.0, 0.1227], ["N", 0.6667, 0.1667, 0.1227], ["N", 0.8333, 0.5, 0.1227], ["N", 0.0, 0.8333, 0.1227], ["N", 1.0, 0.3333, 0.1227], ["Ga", 0.1667, 0.6667, 0.1639], ["Ga", 0.3333, 1.0, 0.1639], ["Ga", 0.1667, 0.1667, 0.1639], ["Ga", 0.3333, 0.5, 0.1639], ["Ga", 0.5, 0.8333, 0.1639], ["Ga", 0.5, 0.3333, 0.1639], ["Ga", 0.6667, 0.6667, 0.1639], ["Ga", 0.8333, 1.0, 0.1639], ["Ga", 0.6667, 0.1667, 0.1639], ["Ga", 0.8333, 0.5, 0.1639], ["Ga", 0.0, 0.8333, 0.1639], ["Ga", 1.0, 0.3333, 0.1639], ["N", 0.0, 0.5, 0.1774], ["N", 0.1667, 0.8333, 0.1774], ["N", 0.0, 0.0, 0.1774], ["N", 0.1667, 0.3333, 0.1774], ["N", 0.3333, 0.6667, 0.1774], ["N", 0.3333, 0.1667, 0.1774], ["N", 0.5, 0.5, 0.1774], ["N", 0.6667, 0.8333, 0.1774], ["N", 0.5, 0.0, 0.1774], ["N", 0.6667, 0.3333, 0.1774], ["N", 0.8333, 0.6667, 0.1774], ["N", 0.8333, 0.1667, 0.1774], ["Ga", 0.0, 0.5, 0.2185], ["Ga", 0.1667, 0.8333, 0.2185], ["Ga", 0.0, 0.0, 0.2185], ["Ga", 0.1667, 0.3333, 0.2185], ["Ga", 0.3333, 0.6667, 0.2185], ["Ga", 0.3333, 0.1667, 0.2185], ["Ga", 0.5, 0.5, 0.2185], ["Ga", 0.6667, 0.8333, 0.2185], ["Ga", 0.5, 0.0, 0.2185], ["Ga", 0.6667, 0.3333, 0.2185], ["Ga", 0.8333, 0.6667, 0.2185], ["Ga", 0.8333, 0.1667, 0.2185], ["N", 0.1667, 0.6667, 0.232], ["N", 0.3333, 1.0, 0.232], ["N", 0.1667, 0.1667, 0.232], ["N", 0.3333, 0.5, 0.232], ["N", 0.5, 0.8333, 0.232], ["N", 0.5, 0.3333, 0.232], ["N", 0.6667, 0.6667, 0.232], ["N", 0.8333, 1.0, 0.232], ["N", 0.6667, 0.1667, 0.232], ["N", 0.8333, 0.5, 0.232], ["N", 0.0, 0.8333, 0.232], ["N", 1.0, 0.3333, 0.232], ["H", 0.3333, 1.0, 0.2534], ["H", 0.1667, 0.1667, 0.2534], ["H", 0.3333, 0.5, 0.2534], ["H", 0.5, 0.8333, 0.2534], ["H", 0.6667, 0.6667, 0.2534], ["H", 0.6667, 0.1667, 0.2534], ["H", 0.8333, 0.5, 0.2534], ["H", 0.0, 0.8333, 0.2534], ["H", 1.0, 0.3333, 0.2534], ["O", 0.324, 0.7944, 0.6695], ["Ta", 0.9121, 0.9233, 0.8304], ["O", 0.8304, 0.1772, 0.6282], ["Ta", 0.9679, 0.3151, 0.6491], ["O", 0.3782, 0.8307, 0.8137], ["Ta", 0.8034, 0.4829, 0.6527], ["O", 0.8039, 0.9167, 0.7944], ["O", 0.0025, 0.1828, 0.7715], ["O", 0.8097, 0.4947, 0.9071], ["O", 0.9842, 0.1316, 0.917], ["O", 0.7535, 0.1898, 0.7113], ["O", 0.6288, 0.3978, 0.6764], ["Ta", 0.6532, 0.9938, 0.717], ["O", 0.6916, 0.4343, 0.8525], ["O", 0.1217, 0.0109, 0.6736], ["O", 0.4988, 0.5017, 0.9623], ["Ta", 0.8144, 0.3973, 0.8716], ["Ta", 0.1277, 0.1434, 0.6489], ["O", 0.5418, 0.4007, 0.8057], ["O", 0.8534, 0.6233, 0.6839], ["O", 0.264, 0.5818, 0.7782], ["O", 0.9579, 0.1205, 0.8242], ["O", 0.2931, 0.1478, 0.9618], ["O", 0.2998, 0.2893, 0.7752], ["O", 0.0854, 0.0006, 0.7955], ["O", 0.6477, 0.6515, 0.7061], ["O", 0.7147, 0.212, 0.8794], ["O", 0.604, 0.913, 0.6804], ["Ta", 0.514, 0.4367, 0.8444], ["O", 0.3717, 0.6685, 0.6271], ["O", 0.7574, 0.8535, 0.8531], ["O", 0.4278, 0.1196, 0.798], ["O", 0.0337, 0.2173, 0.6729], ["O", 0.1288, 0.2993, 0.8704], ["O", 0.3991, 0.5111, 0.8325], ["Ta", 0.3203, 0.9641, 0.7305], ["O", 0.7617, 0.8485, 0.9107], ["O", 0.1914, 0.3353, 0.9629], ["O", 0.1736, 0.8637, 0.6321], ["O", 0.9309, 0.7683, 0.819], ["O", 0.4626, 0.6413, 0.9115], ["Sr", 0.8086, 0.8252, 0.6721], ["O", 0.0149, 0.427, 0.7437], ["O", 0.6634, 0.0254, 0.9189], ["O", 0.4087, 0.2943, 0.8706], ["O", 0.8343, 0.1579, 0.963], ["O", 0.6726, 0.0781, 0.8166], ["Ta", 0.3692, 0.5082, 0.9395], ["O", 0.4717, 0.0303, 0.9641], ["Ta", 0.4843, 0.2967, 0.7705], ["O", 0.7595, 0.9166, 0.7237], ["Ta", 0.8032, 0.3034, 0.7448], ["O", 0.3057, 0.6186, 0.9594], ["O", 0.566, 0.4462, 0.7444], ["O", 0.8191, 0.6509, 0.9617], ["O", 0.6364, 0.2642, 0.7631], ["O", 0.8275, 0.6402, 0.6298], ["O", 0.9793, 0.4831, 0.6282], ["Sr", 0.6714, 0.7206, 0.7577], ["O", 0.904, 0.7506, 0.7578], ["O", 0.0341, 0.6201, 0.7897], ["O", 0.0586, 0.0028, 0.8596], ["O", 0.6955, 0.8646, 0.9635], ["Ta", 0.4837, 0.022, 0.8198], ["O", 0.4954, 0.9827, 0.6269], ["O", 0.2121, 0.0867, 0.9101], ["O", 0.8841, 0.3844, 0.6737], ["O", 0.4553, 0.0548, 0.857], ["O", 0.2763, 0.3466, 0.9158], ["Ta", 0.0349, 0.7977, 0.7834], ["O", 0.134, 0.3284, 0.6274], ["Ta", 0.1425, 0.1964, 0.7972], ["O", 0.1212, 0.3831, 0.8122], ["O", 0.243, 0.2165, 0.8319], ["Ta", 0.0603, 0.4704, 0.781], ["Ta", 0.8033, 0.011, 0.9385], ["O", 0.9185, 0.4013, 0.8388], ["Ta", 0.205, 0.1818, 0.8713], ["O", 0.4971, 0.1564, 0.9147], ["Sr", 0.171, 0.6694, 0.9224], ["Ta", 0.537, 0.0351, 0.8923], ["Ta", 0.8113, 0.495, 0.9461], ["Ta", 0.0957, 0.4344, 0.8525], ["O", 0.0194, 0.4756, 0.8862], ["O", 0.9793, 0.5119, 0.9596], ["O", 0.6528, 0.831, 0.6309], ["Ta", 0.6905, 0.512, 0.708], ["O", 0.8695, 0.3092, 0.7858], ["O", 0.5998, 0.5944, 0.8692], ["O", 0.1575, 0.8337, 0.7076], ["O", 0.2941, 0.1965, 0.6288], ["O", 0.6815, 0.3489, 0.6269], ["O", 0.3739, 0.1426, 0.7425], ["Ta", 0.231, 0.9002, 0.6714], ["Ta", 0.3457, 0.0276, 0.9384], ["O", 0.6682, 0.3419, 0.9632], ["O", 0.3808, 0.0437, 0.6903], ["Ta", 0.3712, 0.6478, 0.8113], ["O", 0.3515, 0.8995, 0.9098], ["O", 0.2091, 0.8758, 0.7632], ["Ta", 0.1439, 0.172, 0.9377], ["O", 0.5409, 0.722, 0.797], ["O", 0.1901, 0.8538, 0.9572], ["O", 0.9987, 0.0292, 0.9624], ["O", 0.5375, 0.8691, 0.8747], ["O", 0.466, 0.9207, 0.7329], ["Ta", 0.6238, 0.7642, 0.8845], ["O", 0.2394, 0.6125, 0.8473], ["Ta", 0.822, 0.0951, 0.7911], ["O", 0.7186, 0.076, 0.7582], ["O", 0.8051, 0.4603, 0.7306], ["O", 0.9834, 0.0153, 0.627], ["Ta", 0.4868, 0.8369, 0.6468]]}, "structure_after_r2scan": {"lattice_angstrom": [[9.567, 5.524, 0.0], [-9.567, 5.524, 0.0], [0.0, 0.0, 47.542]], "sites_fractional": [["Ga", 0.9999, 0.5012, 0.5893], ["Ga", 0.1688, 0.8375, 0.5946], ["Ga", 0.9971, 0.9995, 0.5886], ["Ga", 0.163, 0.3327, 0.589], ["Ga", 0.3368, 0.6681, 0.5904], ["Ga", 0.3296, 0.1694, 0.5914], ["Ga", 0.4996, 0.5007, 0.5843], ["Ga", 0.6656, 0.8336, 0.592], ["Ga", 0.4998, 0.0006, 0.589], ["Ga", 0.6699, 0.335, 0.5895], ["Ga", 0.8354, 0.6638, 0.5915], ["Ga", 0.831, 0.166, 0.5892], ["N", 0.1695, 0.671, 0.5783], ["N", 0.3325, 0.0038, 0.578], ["N", 0.1643, 0.167, 0.5758], ["N", 0.3316, 0.4985, 0.5762], ["N", 0.5019, 0.8343, 0.5758], ["N", 0.4993, 0.3328, 0.577], ["N", 0.6686, 0.6678, 0.5776], ["N", 0.8298, 0.9984, 0.5766], ["N", 0.6657, 0.167, 0.5762], ["N", 0.8348, 0.5015, 0.5755], ["N", 0.0009, 0.8327, 0.5779], ["N", 0.9979, 0.3335, 0.5757], ["Ga", 0.1672, 0.6683, 0.5366], ["Ga", 0.3324, 0.9999, 0.5365], ["Ga", 0.1665, 0.1666, 0.5354], ["Ga", 0.3317, 0.5, 0.5349], ["Ga", 0.5007, 0.8336, 0.5356], ["Ga", 0.4997, 0.3315, 0.5353], ["Ga", 0.6691, 0.669, 0.5356], ["Ga", 0.8325, 0.9997, 0.5357], ["Ga", 0.6666, 0.1665, 0.5354], ["Ga", 0.8339, 0.5006, 0.5353], ["Ga", 0.0009, 0.8328, 0.5365], ["Ga", 0.9993, 0.3334, 0.5352], ["N", 0.0, 0.5, 0.5221], ["N", 0.1667, 0.8333, 0.5221], ["N", 0.0, 0.0, 0.5221], ["N", 0.1667, 0.3333, 0.5221], ["N", 0.3333, 0.6667, 0.5221], ["N", 0.3333, 0.1667, 0.5221], ["N", 0.5, 0.5, 0.5221], ["N", 0.6667, 0.8333, 0.5221], ["N", 0.5, 0.0, 0.5221], ["N", 0.6667, 0.3333, 0.5221], ["N", 0.8333, 0.6667, 0.5221], ["N", 0.8333, 0.1667, 0.5221], ["Ga", 0.0, 0.5, 0.4809], ["Ga", 0.1667, 0.8333, 0.4809], ["Ga", 0.0, 0.0, 0.4809], ["Ga", 0.1667, 0.3333, 0.4809], ["Ga", 0.3333, 0.6667, 0.4809], ["Ga", 0.3333, 0.1667, 0.4809], ["Ga", 0.5, 0.5, 0.4809], ["Ga", 0.6667, 0.8333, 0.4809], ["Ga", 0.5, 0.0, 0.4809], ["Ga", 0.6667, 0.3333, 0.4809], ["Ga", 0.8333, 0.6667, 0.4809], ["Ga", 0.8333, 0.1667, 0.4809], ["N", 0.1667, 0.6667, 0.4674], ["N", 0.3333, 1.0, 0.4674], ["N", 0.1667, 0.1667, 0.4674], ["N", 0.3333, 0.5, 0.4674], ["N", 0.5, 0.8333, 0.4674], ["N", 0.5, 0.3333, 0.4674], ["N", 0.6667, 0.6667, 0.4674], ["N", 0.8333, 1.0, 0.4674], ["N", 0.6667, 0.1667, 0.4674], ["N", 0.8333, 0.5, 0.4674], ["N", 0.0, 0.8333, 0.4674], ["N", 1.0, 0.3333, 0.4674], ["Ga", 0.1667, 0.6667, 0.4263], ["Ga", 0.3333, 1.0, 0.4263], ["Ga", 0.1667, 0.1667, 0.4263], ["Ga", 0.3333, 0.5, 0.4263], ["Ga", 0.5, 0.8333, 0.4263], ["Ga", 0.5, 0.3333, 0.4263], ["Ga", 0.6667, 0.6667, 0.4263], ["Ga", 0.8333, 1.0, 0.4263], ["Ga", 0.6667, 0.1667, 0.4263], ["Ga", 0.8333, 0.5, 0.4263], ["Ga", 0.0, 0.8333, 0.4263], ["Ga", 1.0, 0.3333, 0.4263], ["N", 0.0, 0.5, 0.4128], ["N", 0.1667, 0.8333, 0.4128], ["N", 0.0, 0.0, 0.4128], ["N", 0.1667, 0.3333, 0.4128], ["N", 0.3333, 0.6667, 0.4128], ["N", 0.3333, 0.1667, 0.4128], ["N", 0.5, 0.5, 0.4128], ["N", 0.6667, 0.8333, 0.4128], ["N", 0.5, 0.0, 0.4128], ["N", 0.6667, 0.3333, 0.4128], ["N", 0.8333, 0.6667, 0.4128], ["N", 0.8333, 0.1667, 0.4128], ["Ga", 0.0, 0.5, 0.3716], ["Ga", 0.1667, 0.8333, 0.3716], ["Ga", 0.0, 0.0, 0.3716], ["Ga", 0.1667, 0.3333, 0.3716], ["Ga", 0.3333, 0.6667, 0.3716], ["Ga", 0.3333, 0.1667, 0.3716], ["Ga", 0.5, 0.5, 0.3716], ["Ga", 0.6667, 0.8333, 0.3716], ["Ga", 0.5, 0.0, 0.3716], ["Ga", 0.6667, 0.3333, 0.3716], ["Ga", 0.8333, 0.6667, 0.3716], ["Ga", 0.8333, 0.1667, 0.3716], ["N", 0.1667, 0.6667, 0.3582], ["N", 0.3333, 1.0, 0.3582], ["N", 0.1667, 0.1667, 0.3582], ["N", 0.3333, 0.5, 0.3582], ["N", 0.5, 0.8333, 0.3582], ["N", 0.5, 0.3333, 0.3582], ["N", 0.6667, 0.6667, 0.3582], ["N", 0.8333, 1.0, 0.3582], ["N", 0.6667, 0.1667, 0.3582], ["N", 0.8333, 0.5, 0.3582], ["N", 0.0, 0.8333, 0.3582], ["N", 1.0, 0.3333, 0.3582], ["H", 0.3333, 1.0, 0.3367], ["H", 0.1667, 0.1667, 0.3367], ["H", 0.3333, 0.5, 0.3367], ["H", 0.5, 0.8333, 0.3367], ["H", 0.6667, 0.6667, 0.3367], ["H", 0.6667, 0.1667, 0.3367], ["H", 0.8333, 0.5, 0.3367], ["H", 0.0, 0.8333, 0.3367], ["H", 1.0, 0.3333, 0.3367], ["Ga", 0.0004, 0.5001, 0.9995], ["Ga", 0.1713, 0.8364, 0.996], ["Ga", 0.9991, 0.9996, 0.0013], ["Ga", 0.1689, 0.3325, 0.0009], ["Ga", 0.3323, 0.661, 0.9978], ["Ga", 0.3303, 0.1633, 0.0013], ["Ga", 0.5028, 0.4988, 0.0013], ["Ga", 0.6702, 0.8354, 0.0009], ["Ga", 0.4996, 0.0005, 0.0012], ["Ga", 0.6645, 0.3282, 0.0017], ["Ga", 0.833, 0.6677, 0.0002], ["Ga", 0.835, 0.165, 0.0004], ["N", 0.1688, 0.6678, 0.0113], ["N", 0.3308, 0.9976, 0.0142], ["N", 0.1661, 0.166, 0.0146], ["N", 0.3357, 0.5001, 0.0137], ["N", 0.4974, 0.8297, 0.0121], ["N", 0.4985, 0.3302, 0.0138], ["N", 0.6676, 0.6666, 0.0138], ["N", 0.8352, 0.0004, 0.0152], ["N", 0.6686, 0.1648, 0.0142], ["N", 0.8336, 0.4994, 0.0136], ["N", 0.0033, 0.8324, 0.0121], ["N", 0.0026, 0.3357, 0.0129], ["Ga", 0.1674, 0.6677, 0.0533], ["Ga", 0.3321, 0.999, 0.0546], ["Ga", 0.1665, 0.1666, 0.0551], ["Ga", 0.3336, 0.5005, 0.0546], ["Ga", 0.4992, 0.8323, 0.0539], ["Ga", 0.4995, 0.3327, 0.0549], ["Ga", 0.6672, 0.6669, 0.0547], ["Ga", 0.8338, 0.0003, 0.0552], ["Ga", 0.6672, 0.1662, 0.0549], ["Ga", 0.8338, 0.5003, 0.0545], ["Ga", 0.0014, 0.8333, 0.0538], ["Ga", 0.0003, 0.3338, 0.0543], ["N", 0.0, 0.5, 0.0681], ["N", 0.1667, 0.8333, 0.0681], ["N", 0.0, 0.0, 0.0681], ["N", 0.1667, 0.3333, 0.0681], ["N", 0.3333, 0.6667, 0.0681], ["N", 0.3333, 0.1667, 0.0681], ["N", 0.5, 0.5, 0.0681], ["N", 0.6667, 0.8333, 0.0681], ["N", 0.5, 0.0, 0.0681], ["N", 0.6667, 0.3333, 0.0681], ["N", 0.8333, 0.6667, 0.0681], ["N", 0.8333, 0.1667, 0.0681], ["Ga", 0.0, 0.5, 0.1093], ["Ga", 0.1667, 0.8333, 0.1093], ["Ga", 0.0, 0.0, 0.1093], ["Ga", 0.1667, 0.3333, 0.1093], ["Ga", 0.3333, 0.6667, 0.1093], ["Ga", 0.3333, 0.1667, 0.1093], ["Ga", 0.5, 0.5, 0.1093], ["Ga", 0.6667, 0.8333, 0.1093], ["Ga", 0.5, 0.0, 0.1093], ["Ga", 0.6667, 0.3333, 0.1093], ["Ga", 0.8333, 0.6667, 0.1093], ["Ga", 0.8333, 0.1667, 0.1093], ["N", 0.1667, 0.6667, 0.1227], ["N", 0.3333, 1.0, 0.1227], ["N", 0.1667, 0.1667, 0.1227], ["N", 0.3333, 0.5, 0.1227], ["N", 0.5, 0.8333, 0.1227], ["N", 0.5, 0.3333, 0.1227], ["N", 0.6667, 0.6667, 0.1227], ["N", 0.8333, 1.0, 0.1227], ["N", 0.6667, 0.1667, 0.1227], ["N", 0.8333, 0.5, 0.1227], ["N", 0.0, 0.8333, 0.1227], ["N", 1.0, 0.3333, 0.1227], ["Ga", 0.1667, 0.6667, 0.1639], ["Ga", 0.3333, 1.0, 0.1639], ["Ga", 0.1667, 0.1667, 0.1639], ["Ga", 0.3333, 0.5, 0.1639], ["Ga", 0.5, 0.8333, 0.1639], ["Ga", 0.5, 0.3333, 0.1639], ["Ga", 0.6667, 0.6667, 0.1639], ["Ga", 0.8333, 1.0, 0.1639], ["Ga", 0.6667, 0.1667, 0.1639], ["Ga", 0.8333, 0.5, 0.1639], ["Ga", 0.0, 0.8333, 0.1639], ["Ga", 1.0, 0.3333, 0.1639], ["N", 0.0, 0.5, 0.1774], ["N", 0.1667, 0.8333, 0.1774], ["N", 0.0, 0.0, 0.1774], ["N", 0.1667, 0.3333, 0.1774], ["N", 0.3333, 0.6667, 0.1774], ["N", 0.3333, 0.1667, 0.1774], ["N", 0.5, 0.5, 0.1774], ["N", 0.6667, 0.8333, 0.1774], ["N", 0.5, 0.0, 0.1774], ["N", 0.6667, 0.3333, 0.1774], ["N", 0.8333, 0.6667, 0.1774], ["N", 0.8333, 0.1667, 0.1774], ["Ga", 0.0, 0.5, 0.2185], ["Ga", 0.1667, 0.8333, 0.2185], ["Ga", 0.0, 0.0, 0.2185], ["Ga", 0.1667, 0.3333, 0.2185], ["Ga", 0.3333, 0.6667, 0.2185], ["Ga", 0.3333, 0.1667, 0.2185], ["Ga", 0.5, 0.5, 0.2185], ["Ga", 0.6667, 0.8333, 0.2185], ["Ga", 0.5, 0.0, 0.2185], ["Ga", 0.6667, 0.3333, 0.2185], ["Ga", 0.8333, 0.6667, 0.2185], ["Ga", 0.8333, 0.1667, 0.2185], ["N", 0.1667, 0.6667, 0.232], ["N", 0.3333, 1.0, 0.232], ["N", 0.1667, 0.1667, 0.232], ["N", 0.3333, 0.5, 0.232], ["N", 0.5, 0.8333, 0.232], ["N", 0.5, 0.3333, 0.232], ["N", 0.6667, 0.6667, 0.232], ["N", 0.8333, 1.0, 0.232], ["N", 0.6667, 0.1667, 0.232], ["N", 0.8333, 0.5, 0.232], ["N", 0.0, 0.8333, 0.232], ["N", 1.0, 0.3333, 0.232], ["H", 0.3333, 1.0, 0.2534], ["H", 0.1667, 0.1667, 0.2534], ["H", 0.3333, 0.5, 0.2534], ["H", 0.5, 0.8333, 0.2534], ["H", 0.6667, 0.6667, 0.2534], ["H", 0.6667, 0.1667, 0.2534], ["H", 0.8333, 0.5, 0.2534], ["H", 0.0, 0.8333, 0.2534], ["H", 1.0, 0.3333, 0.2534], ["O", 0.3345, 0.7918, 0.6699], ["Ta", 0.9529, 0.9373, 0.8328], ["O", 0.8365, 0.1759, 0.6283], ["Ta", 0.9755, 0.3123, 0.6493], ["O", 0.3922, 0.8393, 0.812], ["Ta", 0.8148, 0.4834, 0.6522], ["O", 0.8415, 0.924, 0.7967], ["O", 0.0398, 0.1913, 0.7731], ["O", 0.8231, 0.4913, 0.9066], ["O", 0.9962, 0.1248, 0.9169], ["O", 0.7798, 0.1904, 0.711], ["O", 0.6447, 0.4009, 0.6775], ["Ta", 0.6796, 0.9961, 0.7175], ["O", 0.6989, 0.4207, 0.8519], ["O", 0.1329, 0.0098, 0.6739], ["O", 0.5046, 0.4967, 0.9621], ["Ta", 0.8271, 0.3931, 0.871], ["Ta", 0.1374, 0.1428, 0.6497], ["O", 0.5699, 0.4078, 0.8048], ["O", 0.8744, 0.6244, 0.6831], ["O", 0.2934, 0.5849, 0.7762], ["O", 0.9904, 0.1324, 0.8256], ["O", 0.3024, 0.1429, 0.9625], ["O", 0.3296, 0.2941, 0.7758], ["O", 0.1264, 0.0162, 0.7989], ["O", 0.6739, 0.6539, 0.7077], ["O", 0.7313, 0.2079, 0.8798], ["O", 0.619, 0.9146, 0.6808], ["Ta", 0.5227, 0.4299, 0.843], ["O", 0.3828, 0.6704, 0.6271], ["O", 0.7971, 0.8609, 0.8555], ["O", 0.4588, 0.1292, 0.7981], ["O", 0.0378, 0.2122, 0.6729], ["O", 0.1588, 0.3173, 0.8697], ["O", 0.4344, 0.5309, 0.8294], ["Ta", 0.345, 0.9696, 0.7307], ["O", 0.7752, 0.8403, 0.9118], ["O", 0.198, 0.3301, 0.9625], ["O", 0.1813, 0.8604, 0.6326], ["O", 0.9769, 0.7832, 0.8224], ["O", 0.4807, 0.6312, 0.9107], ["Sr", 0.8202, 0.8243, 0.6721], ["O", 0.0432, 0.4267, 0.7428], ["O", 0.677, 0.0198, 0.9189], ["O", 0.4402, 0.3058, 0.8752], ["O", 0.8463, 0.1533, 0.9627], ["O", 0.699, 0.0793, 0.8159], ["Ta", 0.3786, 0.5045, 0.9386], ["O", 0.483, 0.0272, 0.9641], ["Ta", 0.5123, 0.2984, 0.7704], ["O", 0.7865, 0.9175, 0.7217], ["Ta", 0.8317, 0.3049, 0.7446], ["O", 0.3147, 0.6148, 0.9584], ["O", 0.5966, 0.45, 0.7449], ["O", 0.8248, 0.6473, 0.9612], ["O", 0.6618, 0.2612, 0.762], ["O", 0.8337, 0.6407, 0.6296], ["O", 0.9836, 0.4808, 0.6278], ["Sr", 0.7082, 0.7312, 0.7595], ["O", 0.9402, 0.7616, 0.7614], ["O", 0.0672, 0.6248, 0.7897], ["O", 0.1059, 0.0299, 0.8598], ["O", 0.7024, 0.8593, 0.9637], ["Ta", 0.5107, 0.0267, 0.8195], ["O", 0.5047, 0.9819, 0.6274], ["O", 0.2295, 0.0868, 0.9115], ["O", 0.8935, 0.384, 0.6734], ["O", 0.4764, 0.0525, 0.8567], ["O", 0.2834, 0.3367, 0.9151], ["Ta", 0.0729, 0.8057, 0.7862], ["O", 0.1402, 0.3276, 0.6274], ["Ta", 0.1789, 0.2096, 0.7995], ["O", 0.1491, 0.3922, 0.8121], ["O", 0.3011, 0.2573, 0.8341], ["Ta", 0.0912, 0.474, 0.7801], ["Ta", 0.8149, 0.0036, 0.9387], ["O", 0.9347, 0.3984, 0.8387], ["Ta", 0.2427, 0.2067, 0.8751], ["O", 0.5127, 0.1529, 0.9147], ["Sr", 0.1749, 0.6685, 0.9225], ["Ta", 0.5526, 0.0312, 0.8924], ["Ta", 0.8152, 0.4904, 0.9457], ["Ta", 0.1181, 0.4463, 0.8522], ["O", 0.0396, 0.485, 0.8854], ["O", 0.9824, 0.5074, 0.9597], ["O", 0.6619, 0.8313, 0.6306], ["Ta", 0.7164, 0.5144, 0.7089], ["O", 0.8984, 0.3127, 0.7852], ["O", 0.6188, 0.5937, 0.8668], ["O", 0.1774, 0.8365, 0.709], ["O", 0.3014, 0.1971, 0.6286], ["O", 0.6851, 0.3493, 0.627], ["O", 0.3994, 0.1494, 0.7417], ["Ta", 0.2427, 0.8998, 0.6721], ["Ta", 0.3598, 0.027, 0.9381], ["O", 0.6726, 0.3373, 0.9629], ["O", 0.3957, 0.0451, 0.6893], ["Ta", 0.3968, 0.661, 0.8095], ["O", 0.3662, 0.8969, 0.91], ["O", 0.2422, 0.8874, 0.7643], ["Ta", 0.1518, 0.1644, 0.9389], ["O", 0.5663, 0.7508, 0.7946], ["O", 0.2, 0.8523, 0.9571], ["O", 0.0051, 0.0193, 0.9627], ["O", 0.559, 0.8656, 0.874], ["O", 0.4923, 0.9295, 0.7332], ["Ta", 0.6459, 0.7614, 0.8837], ["O", 0.2637, 0.6221, 0.8455], ["Ta", 0.8561, 0.1015, 0.7923], ["O", 0.7571, 0.0767, 0.7581], ["O", 0.8353, 0.4639, 0.7306], ["O", 0.9941, 0.0143, 0.6275], ["Ta", 0.4979, 0.8378, 0.6476]]}, "definitions": "The barrier for holes is the channel's valence edge less the insulator's, and that for electrons is the insulator's conduction edge less the channel's. By our own rule, the glass's valence edge passes over one filled level for every 20 anions, which in oxides usually puts it 0.2 to 0.7 eV under the highest, and with nitrogen can put it further. Its conduction edge passes over up to as many empty levels that are spread over fewer than ten atoms.", "run_times": ["r²SCAN and HSE06 on the channel's crystal (4 atoms): 11 s on 16 vCPUs (Intel Xeon).", "melt, quench and vibrations of the glass with PET-MAD, 6 runs (97 atoms): 2,061 to 2,220 s each on 4 vCPUs (AMD EPYC).", "r²SCAN relaxation of the glass in the DFT code, 6 runs (97 atoms): 237 to 556 s each on 16 vCPUs (AMD EPYC, Intel Xeon).", "levels of the glass in the DFT code, once with HSE06 and twice with dielectric-dependent PBE0, 6 runs (97 atoms): 220 to 418 s each on 16 vCPUs (AMD EPYC, Intel Xeon).", "melt and quench of the insulator on the channel with PET-MAD, 10 runs (281 atoms): 692 to 2,181 s each on 16 vCPUs (AMD EPYC, Intel Xeon).", "r²SCAN relaxation of the stack in the DFT code, 10 runs (371 atoms): 434 to 708 s each on 16 vCPUs (AMD EPYC, Intel Xeon)."]}